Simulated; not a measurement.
{"formula": "Ni3Al", "space_group": "Pm-3m", "property": "sound speeds, the Debye temperature, and rough estimates of the thermal conductivity", "method": {"name": "Christoffel's equation for sound, starting from the crystal as relaxed in optB86b-vdW", "program": "VASP 6.6.1", "run_in": "optB86b-vdW", "by_quantity": ["Debye temperature, longitudinal speed of sound, transverse speed of sound: optB86b-vdW, from the elastic constants"], "in_general": "The elastic constants, from strained cells in the ground state's own method, give the speeds and the Debye temperature. Cahill's model gives the conductivity of a glass, and Slack's formula a rough one for the crystal, with no scattering calculated and the anharmonicity guessed from Poisson's ratio. In our test on 51 measured crystals, with r²SCAN's elastic constants, Slack's was typically off by a factor of 2.6, either way. The ground state's own program gives the stresses. Our own scripts fit the elastic constants to them, and apply the published formulas."}, "values": {"longitudinal_sound_speed_of_a_polycrystal_in_km/s": 6.43, "shear_sound_speed_of_a_polycrystal_in_km/s": 3.46, "Debye_mean_of_the_sound_speeds_in_km/s": 3.8, "highest_sound_speed_in_any_direction_in_km/s": 7.0, "lowest_sound_speed_in_any_direction_in_km/s": 2.57, "acoustic_impedance_of_a_polycrystal_in_MRayl": 48.8, "Debye_temperature_from_the_elastic_constants_in_K": 506, "least_lattice_thermal_conductivity_at_300_K_by_Cahill's_model_in_W/(m_K)": 1.23, "lattice_thermal_conductivity_at_300_K_by_Slack's_formula_in_W/(m_K)": null}, "structure": {"cell": {"a": 3.542}, "sites": [["Ni", "3c", 0, 0.5, 0.5], ["Al", "1a", 0, 0, 0]], "relaxed_in": "optB86b-vdW", "starting_structure": "a calculated one from the Materials Project"}, "notes_on_the_results": {"notes": ["Sound, from the elastic constants by VASP's optB86b-vdW: in a polycrystal 6.43 km/s lengthwise and 3.46 in shear, from a bulk modulus of 192 GPa, a shear modulus of 90.7 GPa and a density of 7.59 g/cm³. Its acoustic impedance is 48.8 MRayl.", "The three waves' speeds in km/s are 5.85, 4.22 and 4.22 along a. Over all directions they range from 2.57 to 7.00.", "Debye temperature: 506 K, from a mean speed of 3.80 km/s, which is over the single crystal's directions and weights the slowest waves most.", "Cahill's model gives 1.23 W/(m K) at 300 K for the conductivity that its lattice would have as a glass, which is roughly the least that it could have.", "In optB86b-vdW it is a metal, whose electrons carry and scatter heat, so Slack's estimate is left out."]}, "run_times": {"this_calculation": ["The learned potential PET-OMat, finite-difference Hessian to precondition DFT's relaxation, 3 runs (4 atoms): 1 s each on 4 vCPUs (AMD EPYC), summing to 3 s.", "VASP, optB86b-vdW relaxation in a fixed cell for the elastic constants, 3 runs (4 atoms, 21×21×21 k-mesh, spin-polarised, 1 step): 1.7 to 15 min each on 16 vCPUs (AMD EPYC), summing to 27 min.", "Together these used 7.1 vCPU-hours."]}}